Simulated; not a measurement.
{"formula": "BaLa4Si3O13", "space_group": "P6_3", "property": "electric field gradients and quadrupole couplings", "method": {"name": "r²SCAN", "program": "dft", "known_error": "In our tests on 74 crystals, 83 quadrupole couplings of various elements lay typically 10% from the measured ones, and within 25% four times in five, though small ones can be far off."}, "notes": ["The gradients are for atoms at rest. Vzz is the tensor's principal value of largest size. A coupling is the size of eQVzz/h, for the isotope's tabulated quadrupole moment Q (Stone, IAEA, INDC(NDS)-0833, 2021). A site's number counts its element's sites in the structure's order.", "The remaining notes are on the crystal's structure and ground state.", "The gap in r²SCAN is typically 20 to 30% too narrow, by our tests."], "caution": "Some of these results are doubtful; see the notes after them.", "values": {"sites": {"Ba": {"Vzz_1e21_V_per_m2": -7.89, "asymmetry": 0.0, "isotope": "137Ba", "quadrupole_coupling_size_MHz": 45.0, "highest_NQR_line_MHz": 22.5}, "La1": {"Vzz_1e21_V_per_m2": -13.2, "asymmetry": 0.0, "Vzz_axis": "along c", "isotope": "139La", "quadrupole_coupling_size_MHz": 65.5, "highest_NQR_line_MHz": 14.0}, "La2": {"Vzz_1e21_V_per_m2": 6.81, "asymmetry": 0.86, "Vzz_axis": "at right angles to c", "isotope": "139La", "quadrupole_coupling_size_MHz": 33.9, "highest_NQR_line_MHz": 6.68}, "Si": {"Vzz_1e21_V_per_m2": 0.8, "asymmetry": 0.77}, "O1": {"Vzz_1e21_V_per_m2": 1.01, "asymmetry": 0.0, "isotope": "17O", "quadrupole_coupling_size_MHz": 0.626, "highest_NQR_line_MHz": 0.188}, "O2": {"Vzz_1e21_V_per_m2": 3.17, "asymmetry": 0.4, "isotope": "17O", "quadrupole_coupling_size_MHz": 1.96, "highest_NQR_line_MHz": 0.571}, "O3": {"Vzz_1e21_V_per_m2": 3.4, "asymmetry": 0.46, "isotope": "17O", "quadrupole_coupling_size_MHz": 2.11, "highest_NQR_line_MHz": 0.609}, "O4": {"Vzz_1e21_V_per_m2": 3.8, "asymmetry": 0.28, "isotope": "17O", "quadrupole_coupling_size_MHz": 2.35, "highest_NQR_line_MHz": 0.695}, "O5": {"Vzz_1e21_V_per_m2": 4.15, "asymmetry": 0.69, "isotope": "17O", "quadrupole_coupling_size_MHz": 2.57, "highest_NQR_line_MHz": 0.716}}}, "structure": {"cell": {"a": 9.77, "c": 7.351}, "sites": [["Ba", "2b", "1/3", "2/3", 0.0004], ["La", "2b", "1/3", "2/3", 0.4985], ["La", "6c", 0.0113, 0.2422, 0.753], ["Si", "6c", 0.0267, 0.3941, 0.2489], ["O", "2a", 0, 0, 0.2411], ["O", "6c", 0.0771, 0.3275, 0.4265], ["O", "6c", 0.0962, 0.3453, 0.0733], ["O", "6c", 0.1129, 0.5858, 0.2716], ["O", "6c", 0.1639, 0.6884, 0.7281]], "relaxed_in": "r²SCAN", "starting_structure": "a guess, made by putting other elements into another crystal's structure, and relaxing or resizing it with learned potentials"}, "ground_state": {"method": "r²SCAN", "program": "dft", "energy_above_hull_meV_per_atom": 0, "magnetic_order": "none"}, "notes_on_the_results": {"notes": ["Where the asymmetry is near 1, Vzz's sign and axis say little."]}, "run_times": {"this_property": ["r²SCAN single point with electric field gradients (42 atoms, 80 k-points): 20 s on 16 vCPUs (AMD EPYC)."]}}